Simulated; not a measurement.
{"formula": "ScRu", "space_group": "Pm-3m", "property": "relaxed structure and ground state", "method": {"name": "BEEF-vdW", "program": "VASP 6.6.1", "in_general": "The crystal is relaxed with density functional theory in VASP, a plane-wave PAW code, using BEEF-vdW, a nonlocal van der Waals functional that was trained on molecules, solids and surfaces, with spin. DFT starts from a learned potential's guess (PET-MAD or PET-OMat) where that lies near the starting structure, and from the starting structure too where the guess goes far. A few collinear magnetic orders are tried wherever a moment survives, and the relaxation keeps the starting symmetry unless such an order lowers it. All this is at 0 K, for perfectly ordered crystals, without zero-point energy, spin–orbit coupling or a Hubbard U. VASP gives the energies, forces and stresses, and our own optimiser moves the atoms and the cell, with the stress corrected for the finite cutoff."}, "structure": {"cell": {"a": 3.217}, "sites": [["Sc", "1a", 0, 0, 0], ["Ru", "1b", 0.5, 0.5, 0.5]], "relaxed_in": "BEEF-vdW", "starting_structure": "a measured one from the Crystallography Open Database", "before_relaxation": {"space_group": "Pm-3m", "cell": {"a": 3.203}, "sites": [["Sc", "1a", 0, 0, 0], ["Ru", "1b", 0.5, 0.5, 0.5]]}}, "values": {"volume_Å3_per_atom": 16.65, "density_g_per_cm3": 7.28, "formation_energy_eV_per_atom": -0.562, "band_gap_eV": 0.0, "magnetic_order": "none"}, "measured": ["Measured at an unlisted temperature: a = 3.203 Å (Transactions of the Metallurgical Society of AIME 224, 1082, 1962; COD 1523180). The relaxed volume is 1.3% larger."], "notes_on_the_results": {"notes": ["Relaxed ScRu: space group Pm-3m, 2 atoms in the primitive cell, 16.65 Å³ per atom, 7.28 g/cm³", "Neighbours: Sc has 8 Ru at 2.79 Å and 6 Sc at 3.22 Å. Ru has 8 Sc at 2.79 Å and 6 Ru at 3.22 Å.", "Formation energy: −0.562 eV per atom, from hcp Sc (space group P6_3/mmc, ferromagnetic in BEEF-vdW, unlike the real metal) and hcp Ru (space group P6_3/mmc).", "Magnetism: no moments. No lower state came from starting with parallel or opposed spins.", "Band gap (BEEF-vdW): none, so it is a metal. The density of states at the Fermi level, averaged over about 0.1 eV, is 0.89 per eV per atom."]}, "run_times": {"this_calculation": ["VASP, BEEF-vdW single point, 9 runs (light settings): from 13 s (2 atoms, 128 k-points, spin-polarised) to 90 s (4 atoms, 864 k-points, spin-polarised) on 16 vCPUs, summing to 4.9 min.", "The learned potential PET-OMat, finite-difference Hessian to precondition DFT's relaxation, 2 runs (2 atoms): 11 to 12 s each on 4 vCPUs (AMD EPYC).", "VASP, BEEF-vdW relaxation, 2 runs (2 atoms, 3 steps): 51 s (1,372 k-points) and 99 s (3,456 k-points) on 16 vCPUs (AMD EPYC).", "VASP, BEEF-vdW single point with band energies (2 atoms, 1,372 k-points, bands at 140 k-points): 24 s on 16 vCPUs (Intel Xeon).", "Together these used 2.1 vCPU-hours."]}}